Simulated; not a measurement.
{"material": "amorphous Ba₀.₇Nb₀.₃O₁.₄₅ on 4H-SiC", "family": "amorphous insulators on GaN and silicon carbide", "design": {"channel": "4H-SiC", "host": "Ba", "guest": "Nb", "share": 0.3, "nitrogen": 0}, "what": "one periodic stack of amorphous Ba₀.₇Nb₀.₃O₁.₄₅ and 4H-SiC(0001), with two interfaces", "formula": "Ba24Nb10C120H24O61Si120", "method": "Quenched from the melt with the learned potential PET-MAD, and partly relaxed in r²SCAN with the channel's inner planes held. The barriers use this stack's line-up, HSE06 edges for the channel, and dielectric-dependent PBE0 edges for the vibrating glass. The channel is two mirrored halves, whose backs are capped with hydrogen and face each other across a gap.", "check_against_measurements": {"summary": "Barriers for holes were compared with 18 photoemission values from three groups, mostly of simple oxides on GaN. A change of insulator within one group's values was 0.63 eV off, against 1.03 eV for predicting no change, but among the metal oxides alone it was hardly better than predicting no change. Barriers for electrons failed the same check (1.6 eV off, no better than no change), and oxynitrides, the interface's own dipole and the other properties are unchecked.", "properties": {"barrier for holes": {"bar": "missed, with an error in a change of 0.63 eV, where 0.5 was allowed and predicting no change gives 1.03", "least_change_taken_as_resolved": "0.65 eV"}}, "failed": {"barrier for electrons": "an error in a change of 1.63 eV, against a bar of 0.50 and 1.60 for predicting no change"}}, "known_limit": "Against 12 measured cases on GaN and SiC, ten of this method's conduction edges were within about 0.8 eV, as often high as low. MgO's was about 3 eV too low, and that of an oxide of Al and Ti 1.5 eV too high. So a change in the barrier for electrons between insulators was no better than predicting none.", "caveats": ["By our own rule, a cell is partly crystallised if its cations' strongest Bragg peak is over half a perfect crystal's. Glassy ones have 0.15 to 0.4 of it, and some lie between.", "The hybrid's gaps of these glasses can miss those of real films by about 2 eV either way. Silica's is 9.9 eV against a measured 8.9 (Afanas'ev and Stesmans, 2000), and MgO's barriers on GaN are 2.3 eV for holes and 0.1 for electrons, against a measured 1.2 and 2.8 (Supardan and colleagues, 2019)."], "quench_ps": 13.8, "partly_crystallised": false, "strongest_bragg_peak_of_the_cations": 0.417, "barriers_ev": {"electrons": -0.459, "holes": 2.398}, "r2scan_gap_at_one_k_point_ev": 1.301, "largest_force_left_ev_angstrom": 0.26, "structure_from_learned_potential": {"lattice_angstrom": [[9.228, 5.328, 0.0], [-9.228, 5.328, 0.0], [0.0, 0.0, 50.305]], "sites_fractional": [["Si", 0.9959, 0.4966, 0.5454], ["Si", 0.1679, 0.8388, 0.5448], ["Si", 0.0028, 0.0043, 0.545], ["Si", 0.1656, 0.3356, 0.5463], ["Si", 0.3281, 0.6729, 0.546], ["Si", 0.3322, 0.1731, 0.5459], ["Si", 0.501, 0.5048, 0.5464], ["Si", 0.6651, 0.8383, 0.5459], ["Si", 0.4984, 0.0012, 0.5344], ["Si", 0.6609, 0.3291, 0.5454], ["Si", 0.8339, 0.6685, 0.5471], ["Si", 0.8369, 0.168, 0.5445], ["C", 0.1613, 0.6672, 0.5325], ["C", 0.3338, 0.0068, 0.5317], ["C", 0.1677, 0.1711, 0.5323], ["C", 0.332, 0.5044, 0.5338], ["C", 0.4977, 0.8332, 0.5314], ["C", 0.4985, 0.3358, 0.5328], ["C", 0.6678, 0.6714, 0.5335], ["C", 0.8335, 0.0011, 0.5325], ["C", 0.6688, 0.1671, 0.5314], ["C", 0.8295, 0.4985, 0.5335], ["C", 0.9994, 0.8352, 0.5327], ["C", 0.0004, 0.3342, 0.5321], ["Si", 0.1648, 0.6657, 0.4951], ["Si", 0.3321, 0.0015, 0.4937], ["Si", 0.1671, 0.1681, 0.495], ["Si", 0.3326, 0.5003, 0.4957], ["Si", 0.4997, 0.8316, 0.4937], ["Si", 0.4995, 0.3344, 0.4953], ["Si", 0.6674, 0.6676, 0.4957], ["Si", 0.8339, 0.9998, 0.495], ["Si", 0.6685, 0.168, 0.4936], ["Si", 0.8326, 0.5004, 0.4955], ["Si", 0.9989, 0.8328, 0.4953], ["Si", 0.0009, 0.3336, 0.4949], ["C", 0.1667, 0.5, 0.4823], ["C", 0.3333, 0.8333, 0.4823], ["C", 0.1667, 1.0, 0.4823], ["C", 0.3333, 0.3333, 0.4823], ["C", 0.5, 0.6667, 0.4823], ["C", 0.5, 0.1667, 0.4823], ["C", 0.6667, 0.5, 0.4823], ["C", 0.8333, 0.8333, 0.4823], ["C", 0.6667, 1.0, 0.4823], ["C", 0.8333, 0.3333, 0.4823], ["C", 0.0, 0.6667, 0.4823], ["C", 0.0, 0.1667, 0.4823], ["Si", 0.1667, 0.5, 0.4447], ["Si", 0.3333, 0.8333, 0.4447], ["Si", 0.1667, 1.0, 0.4447], ["Si", 0.3333, 0.3333, 0.4447], ["Si", 0.5, 0.6667, 0.4447], ["Si", 0.5, 0.1667, 0.4447], ["Si", 0.6667, 0.5, 0.4447], ["Si", 0.8333, 0.8333, 0.4447], ["Si", 0.6667, 1.0, 0.4447], ["Si", 0.8333, 0.3333, 0.4447], ["Si", 0.0, 0.6667, 0.4447], ["Si", 0.0, 0.1667, 0.4447], ["C", 0.1667, 0.6667, 0.4321], ["C", 0.3333, 0.0, 0.4321], ["C", 0.1667, 0.1667, 0.4321], ["C", 0.3333, 0.5, 0.4321], ["C", 0.5, 0.8333, 0.4321], ["C", 0.5, 0.3333, 0.4321], ["C", 0.6667, 0.6667, 0.4321], ["C", 0.8333, 0.0, 0.4321], ["C", 0.6667, 0.1667, 0.4321], ["C", 0.8333, 0.5, 0.4321], ["C", 0.0, 0.8333, 0.4321], ["C", 0.0, 0.3333, 0.4321], ["Si", 0.1667, 0.6667, 0.3946], ["Si", 0.3333, 0.0, 0.3946], ["Si", 0.1667, 0.1667, 0.3946], ["Si", 0.3333, 0.5, 0.3946], ["Si", 0.5, 0.8333, 0.3946], ["Si", 0.5, 0.3333, 0.3946], ["Si", 0.6667, 0.6667, 0.3946], ["Si", 0.8333, 0.0, 0.3946], ["Si", 0.6667, 0.1667, 0.3946], ["Si", 0.8333, 0.5, 0.3946], ["Si", 0.0, 0.8333, 0.3946], ["Si", 0.0, 0.3333, 0.3946], ["C", 1.0, 0.5, 0.3822], ["C", 0.1667, 0.8333, 0.3822], ["C", 0.0, 0.0, 0.3822], ["C", 0.1667, 0.3333, 0.3822], ["C", 0.3333, 0.6667, 0.3822], ["C", 0.3333, 0.1667, 0.3822], ["C", 0.5, 0.5, 0.3822], ["C", 0.6667, 0.8333, 0.3822], ["C", 0.5, 1.0, 0.3822], ["C", 0.6667, 0.3333, 0.3822], ["C", 0.8333, 0.6667, 0.3822], ["C", 0.8333, 0.1667, 0.3822], ["Si", 1.0, 0.5, 0.3446], ["Si", 0.1667, 0.8333, 0.3446], ["Si", 0.0, 0.0, 0.3446], ["Si", 0.1667, 0.3333, 0.3446], ["Si", 0.3333, 0.6667, 0.3446], ["Si", 0.3333, 0.1667, 0.3446], ["Si", 0.5, 0.5, 0.3446], ["Si", 0.6667, 0.8333, 0.3446], ["Si", 0.5, 1.0, 0.3446], ["Si", 0.6667, 0.3333, 0.3446], ["Si", 0.8333, 0.6667, 0.3446], ["Si", 0.8333, 0.1667, 0.3446], ["C", 0.1667, 0.6667, 0.332], ["C", 0.3333, 0.0, 0.332], ["C", 0.1667, 0.1667, 0.332], ["C", 0.3333, 0.5, 0.332], ["C", 0.5, 0.8333, 0.332], ["C", 0.5, 0.3333, 0.332], ["C", 0.6667, 0.6667, 0.332], ["C", 0.8333, 0.0, 0.332], ["C", 0.6667, 0.1667, 0.332], ["C", 0.8333, 0.5, 0.332], ["C", 0.0, 0.8333, 0.332], ["C", 0.0, 0.3333, 0.332], ["H", 0.1667, 0.6667, 0.3107], ["H", 0.3333, 0.0, 0.3107], ["H", 0.1667, 0.1667, 0.3107], ["H", 0.3333, 0.5, 0.3107], ["H", 0.5, 0.8333, 0.3107], ["H", 0.5, 0.3333, 0.3107], ["H", 0.6667, 0.6667, 0.3107], ["H", 0.8333, 0.0, 0.3107], ["H", 0.6667, 0.1667, 0.3107], ["H", 0.8333, 0.5, 0.3107], ["H", 0.0, 0.8333, 0.3107], ["H", 0.0, 0.3333, 0.3107], ["Si", 0.0044, 0.5057, 0.0001], ["Si", 0.1709, 0.8315, 0.9987], ["Si", 0.0029, 0.0016, 0.9985], ["Si", 0.1639, 0.3338, 0.0003], ["Si", 0.3343, 0.6712, 0.9994], ["Si", 0.3298, 0.1641, 0.9999], ["Si", 0.5008, 0.5, 0.0082], ["Si", 0.663, 0.8264, 0.999], ["Si", 0.5014, 0.9968, 0.9979], ["Si", 0.6709, 0.3394, 0.9986], ["Si", 0.8396, 0.6673, 0.9981], ["Si", 0.8344, 0.1733, 0.9983], ["C", 0.1708, 0.6692, 0.0135], ["C", 0.3359, 0.0011, 0.0117], ["C", 0.1666, 0.1684, 0.0126], ["C", 0.3331, 0.5015, 0.012], ["C", 0.5015, 0.8331, 0.0125], ["C", 0.4987, 0.3311, 0.0124], ["C", 0.6703, 0.6651, 0.013], ["C", 0.8327, 0.9998, 0.0106], ["C", 0.6654, 0.1682, 0.0113], ["C", 0.8349, 0.502, 0.0126], ["C", 0.0034, 0.8351, 0.0114], ["C", 0.0013, 0.3354, 0.0127], ["Si", 0.1675, 0.6678, 0.0501], ["Si", 0.3336, 0.9997, 0.0494], ["Si", 0.1657, 0.1661, 0.05], ["Si", 0.3321, 0.5006, 0.0507], ["Si", 0.5003, 0.8343, 0.0497], ["Si", 0.5001, 0.3318, 0.0507], ["Si", 0.6686, 0.6675, 0.0508], ["Si", 0.8331, 0.0003, 0.0489], ["Si", 0.6667, 0.1668, 0.0491], ["Si", 0.834, 0.5005, 0.0496], ["Si", 0.0009, 0.8334, 0.0492], ["Si", 0.9995, 0.3331, 0.0498], ["C", 0.1667, 0.5, 0.0625], ["C", 0.3333, 0.8333, 0.0625], ["C", 0.1667, 1.0, 0.0625], ["C", 0.3333, 0.3333, 0.0625], ["C", 0.5, 0.6667, 0.0625], ["C", 0.5, 0.1667, 0.0625], ["C", 0.6667, 0.5, 0.0625], ["C", 0.8333, 0.8333, 0.0625], ["C", 0.6667, 1.0, 0.0625], ["C", 0.8333, 0.3333, 0.0625], ["C", 0.0, 0.6667, 0.0625], ["C", 0.0, 0.1667, 0.0625], ["Si", 0.1667, 0.5, 0.1001], ["Si", 0.3333, 0.8333, 0.1001], ["Si", 0.1667, 1.0, 0.1001], ["Si", 0.3333, 0.3333, 0.1001], ["Si", 0.5, 0.6667, 0.1001], ["Si", 0.5, 0.1667, 0.1001], ["Si", 0.6667, 0.5, 0.1001], ["Si", 0.8333, 0.8333, 0.1001], ["Si", 0.6667, 1.0, 0.1001], ["Si", 0.8333, 0.3333, 0.1001], ["Si", 0.0, 0.6667, 0.1001], ["Si", 0.0, 0.1667, 0.1001], ["C", 0.1667, 0.6667, 0.1126], ["C", 0.3333, 0.0, 0.1126], ["C", 0.1667, 0.1667, 0.1126], ["C", 0.3333, 0.5, 0.1126], ["C", 0.5, 0.8333, 0.1126], ["C", 0.5, 0.3333, 0.1126], ["C", 0.6667, 0.6667, 0.1126], ["C", 0.8333, 0.0, 0.1126], ["C", 0.6667, 0.1667, 0.1126], ["C", 0.8333, 0.5, 0.1126], ["C", 0.0, 0.8333, 0.1126], ["C", 0.0, 0.3333, 0.1126], ["Si", 0.1667, 0.6667, 0.1502], ["Si", 0.3333, 0.0, 0.1502], ["Si", 0.1667, 0.1667, 0.1502], ["Si", 0.3333, 0.5, 0.1502], ["Si", 0.5, 0.8333, 0.1502], ["Si", 0.5, 0.3333, 0.1502], ["Si", 0.6667, 0.6667, 0.1502], ["Si", 0.8333, 0.0, 0.1502], ["Si", 0.6667, 0.1667, 0.1502], ["Si", 0.8333, 0.5, 0.1502], ["Si", 0.0, 0.8333, 0.1502], ["Si", 0.0, 0.3333, 0.1502], ["C", 1.0, 0.5, 0.1626], ["C", 0.1667, 0.8333, 0.1626], ["C", 0.0, 0.0, 0.1626], ["C", 0.1667, 0.3333, 0.1626], ["C", 0.3333, 0.6667, 0.1626], ["C", 0.3333, 0.1667, 0.1626], ["C", 0.5, 0.5, 0.1626], ["C", 0.6667, 0.8333, 0.1626], ["C", 0.5, 1.0, 0.1626], ["C", 0.6667, 0.3333, 0.1626], ["C", 0.8333, 0.6667, 0.1626], ["C", 0.8333, 0.1667, 0.1626], ["Si", 1.0, 0.5, 0.2002], ["Si", 0.1667, 0.8333, 0.2002], ["Si", 0.0, 0.0, 0.2002], ["Si", 0.1667, 0.3333, 0.2002], ["Si", 0.3333, 0.6667, 0.2002], ["Si", 0.3333, 0.1667, 0.2002], ["Si", 0.5, 0.5, 0.2002], ["Si", 0.6667, 0.8333, 0.2002], ["Si", 0.5, 1.0, 0.2002], ["Si", 0.6667, 0.3333, 0.2002], ["Si", 0.8333, 0.6667, 0.2002], ["Si", 0.8333, 0.1667, 0.2002], ["C", 0.1667, 0.6667, 0.2127], ["C", 0.3333, 0.0, 0.2127], ["C", 0.1667, 0.1667, 0.2127], ["C", 0.3333, 0.5, 0.2127], ["C", 0.5, 0.8333, 0.2127], ["C", 0.5, 0.3333, 0.2127], ["C", 0.6667, 0.6667, 0.2127], ["C", 0.8333, 0.0, 0.2127], ["C", 0.6667, 0.1667, 0.2127], ["C", 0.8333, 0.5, 0.2127], ["C", 0.0, 0.8333, 0.2127], ["C", 0.0, 0.3333, 0.2127], ["H", 0.1667, 0.6667, 0.234], ["H", 0.3333, 0.0, 0.234], ["H", 0.1667, 0.1667, 0.234], ["H", 0.3333, 0.5, 0.234], ["H", 0.5, 0.8333, 0.234], ["H", 0.5, 0.3333, 0.234], ["H", 0.6667, 0.6667, 0.234], ["H", 0.8333, 0.0, 0.234], ["H", 0.6667, 0.1667, 0.234], ["H", 0.8333, 0.5, 0.234], ["H", 0.0, 0.8333, 0.234], ["H", 0.0, 0.3333, 0.234], ["Ba", 0.8684, 0.1191, 0.6691], ["Nb", 0.1742, 0.1542, 0.606], ["O", 0.5664, 0.8559, 0.7255], ["O", 0.0001, 0.1709, 0.621], ["O", 0.5053, 0.5058, 0.5783], ["Nb", 0.7291, 0.6801, 0.6704], ["Ba", 0.1595, 0.1784, 0.7537], ["Nb", 0.5483, 0.1232, 0.6747], ["O", 0.7756, 0.8337, 0.7605], ["O", 0.1848, 0.8279, 0.9668], ["Ba", 0.9234, 0.3527, 0.7374], ["O", 0.3906, 0.9946, 0.6954], ["O", 0.4632, 0.7934, 0.9149], ["O", 0.7216, 0.0832, 0.7687], ["Nb", 0.6502, 0.4084, 0.7946], ["O", 0.9906, 0.4766, 0.5779], ["O", 0.1416, 0.5149, 0.8259], ["Ba", 0.3573, 0.3926, 0.6793], ["O", 0.0143, 0.0193, 0.5771], ["O", 0.7476, 0.4238, 0.7629], ["O", 0.7692, 0.0028, 0.8406], ["Ba", 0.9042, 0.4001, 0.9314], ["O", 0.0559, 0.1239, 0.9184], ["Ba", 0.614, 0.4183, 0.6138], ["O", 0.0141, 0.5217, 0.969], ["O", 0.1541, 0.328, 0.5793], ["O", 0.3506, 0.3269, 0.9217], ["O", 0.6535, 0.8569, 0.5776], ["O", 0.1217, 0.9939, 0.6267], ["Ba", 0.5736, 0.0413, 0.5991], ["O", 0.6601, 0.3552, 0.9669], ["Ba", 0.5375, 0.5444, 0.7466], ["O", 0.023, 0.02, 0.9661], ["Ba", 0.5122, 0.1654, 0.9336], ["O", 0.6445, 0.5726, 0.7004], ["O", 0.706, 0.3357, 0.8235], ["O", 0.0978, 0.4788, 0.6274], ["Nb", 0.1937, 0.2129, 0.9436], ["O", 0.8353, 0.1753, 0.5768], ["Ba", 0.3027, 0.5927, 0.8826], ["O", 0.6834, 0.5925, 0.7999], ["O", 0.8512, 0.8786, 0.6743], ["Nb", 0.655, 0.9316, 0.8717], ["O", 0.0309, 0.6958, 0.7043], ["Ba", 0.9614, 0.7335, 0.7534], ["O", 0.1825, 0.9664, 0.7421], ["Ba", 0.8786, 0.2411, 0.8187], ["O", 0.6482, 0.7906, 0.9679], ["O", 0.2952, 0.9321, 0.9204], ["O", 0.3325, 0.7027, 0.5772], ["O", 0.8369, 0.1924, 0.9666], ["Ba", 0.274, 0.7147, 0.7195], ["Ba", 0.0235, 0.8281, 0.9305], ["Ba", 0.366, 0.5657, 0.6114], ["O", 0.3234, 0.1719, 0.9672], ["O", 0.3337, 0.6712, 0.9673], ["O", 0.3671, 0.2989, 0.7241], ["O", 0.46, 0.2964, 0.784], ["Nb", 0.7387, 0.9657, 0.7432], ["Ba", 0.6188, 0.7894, 0.8085], ["O", 0.641, 0.2892, 0.5764], ["O", 0.1938, 0.8696, 0.5757], ["O", 0.3827, 0.6038, 0.7816], ["O", 0.6609, 0.097, 0.887], ["Ba", 0.4603, 0.1299, 0.7432], ["O", 0.7407, 0.8527, 0.891], ["Ba", 0.126, 0.9455, 0.69], ["Ba", 0.9519, 0.4861, 0.6713], ["O", 0.4925, 0.7852, 0.8535], ["Ba", 0.6033, 0.5519, 0.9395], ["O", 0.5031, 0.2479, 0.6583], ["O", 0.595, 0.0196, 0.651], ["O", 0.1653, 0.6365, 0.9177], ["O", 0.3181, 0.1719, 0.5786], ["Ba", 0.7674, 0.986, 0.937], ["Ba", 0.5856, 0.2905, 0.8707], ["O", 0.7033, 0.4348, 0.9055], ["O", 0.3049, 0.3039, 0.6274], ["Ba", 0.0744, 0.7075, 0.6091], ["Nb", 0.3179, 0.7866, 0.9375], ["O", 0.5733, 0.6399, 0.6489], ["O", 0.4953, 0.9779, 0.9656], ["O", 0.0728, 0.3377, 0.7796], ["O", 0.8098, 0.2831, 0.6262], ["O", 0.8379, 0.6733, 0.9662], ["O", 0.8316, 0.6229, 0.6479], ["Nb", 0.1889, 0.5303, 0.7905], ["Nb", 0.9677, 0.3223, 0.6054], ["O", 0.8429, 0.6702, 0.5795], ["O", 0.1373, 0.4551, 0.7009], ["O", 0.7179, 0.229, 0.6954], ["O", 0.1183, 0.6163, 0.767], ["O", 0.9024, 0.0947, 0.7229], ["Ba", 0.8279, 0.8567, 0.6101], ["O", 0.1693, 0.3378, 0.9671]]}, "structure_after_r2scan": {"lattice_angstrom": [[9.228, 5.328, 0.0], [-9.228, 5.328, 0.0], [0.0, 0.0, 50.305]], "sites_fractional": [["Si", 0.9963, 0.4944, 0.5451], ["Si", 0.1684, 0.8369, 0.5449], ["Si", 0.0028, 0.0017, 0.5447], ["Si", 0.1661, 0.3336, 0.5461], ["Si", 0.3285, 0.6709, 0.5462], ["Si", 0.3332, 0.1713, 0.5453], ["Si", 0.5019, 0.5034, 0.5465], ["Si", 0.6657, 0.8356, 0.5457], ["Si", 0.4984, 0.9995, 0.5347], ["Si", 0.6623, 0.328, 0.5452], ["Si", 0.8348, 0.6666, 0.5468], ["Si", 0.837, 0.1657, 0.5438], ["C", 0.162, 0.6656, 0.5327], ["C", 0.3337, 0.0047, 0.5316], ["C", 0.1677, 0.1691, 0.5323], ["C", 0.3329, 0.5029, 0.534], ["C", 0.4979, 0.8318, 0.5316], ["C", 0.4996, 0.335, 0.5328], ["C", 0.6683, 0.6693, 0.5335], ["C", 0.834, 0.9989, 0.5323], ["C", 0.6688, 0.1655, 0.5313], ["C", 0.8305, 0.4971, 0.5334], ["C", 0.0001, 0.8337, 0.5326], ["C", 0.0011, 0.3326, 0.532], ["Si", 0.1647, 0.6654, 0.4952], ["Si", 0.3322, 0.0011, 0.4936], ["Si", 0.1671, 0.1678, 0.495], ["Si", 0.3326, 0.5, 0.4958], ["Si", 0.4997, 0.8316, 0.4938], ["Si", 0.4997, 0.3344, 0.4952], ["Si", 0.6676, 0.6673, 0.4956], ["Si", 0.8339, 0.9993, 0.4949], ["Si", 0.6681, 0.1674, 0.4935], ["Si", 0.8327, 0.5002, 0.4955], ["Si", 0.9991, 0.8325, 0.4952], ["Si", 0.001, 0.3333, 0.4948], ["C", 0.1667, 0.5, 0.4823], ["C", 0.3333, 0.8333, 0.4823], ["C", 0.1667, 1.0, 0.4823], ["C", 0.3333, 0.3333, 0.4823], ["C", 0.5, 0.6667, 0.4823], ["C", 0.5, 0.1667, 0.4823], ["C", 0.6667, 0.5, 0.4823], ["C", 0.8333, 0.8333, 0.4823], ["C", 0.6667, 1.0, 0.4823], ["C", 0.8333, 0.3333, 0.4823], ["C", 0.0, 0.6667, 0.4823], ["C", 0.0, 0.1667, 0.4823], ["Si", 0.1667, 0.5, 0.4447], ["Si", 0.3333, 0.8333, 0.4447], ["Si", 0.1667, 1.0, 0.4447], ["Si", 0.3333, 0.3333, 0.4447], ["Si", 0.5, 0.6667, 0.4447], ["Si", 0.5, 0.1667, 0.4447], ["Si", 0.6667, 0.5, 0.4447], ["Si", 0.8333, 0.8333, 0.4447], ["Si", 0.6667, 1.0, 0.4447], ["Si", 0.8333, 0.3333, 0.4447], ["Si", 0.0, 0.6667, 0.4447], ["Si", 0.0, 0.1667, 0.4447], ["C", 0.1667, 0.6667, 0.4321], ["C", 0.3333, 0.0, 0.4321], ["C", 0.1667, 0.1667, 0.4321], ["C", 0.3333, 0.5, 0.4321], ["C", 0.5, 0.8333, 0.4321], ["C", 0.5, 0.3333, 0.4321], ["C", 0.6667, 0.6667, 0.4321], ["C", 0.8333, 0.0, 0.4321], ["C", 0.6667, 0.1667, 0.4321], ["C", 0.8333, 0.5, 0.4321], ["C", 0.0, 0.8333, 0.4321], ["C", 0.0, 0.3333, 0.4321], ["Si", 0.1667, 0.6667, 0.3946], ["Si", 0.3333, 0.0, 0.3946], ["Si", 0.1667, 0.1667, 0.3946], ["Si", 0.3333, 0.5, 0.3946], ["Si", 0.5, 0.8333, 0.3946], ["Si", 0.5, 0.3333, 0.3946], ["Si", 0.6667, 0.6667, 0.3946], ["Si", 0.8333, 0.0, 0.3946], ["Si", 0.6667, 0.1667, 0.3946], ["Si", 0.8333, 0.5, 0.3946], ["Si", 0.0, 0.8333, 0.3946], ["Si", 0.0, 0.3333, 0.3946], ["C", 1.0, 0.5, 0.3822], ["C", 0.1667, 0.8333, 0.3822], ["C", 0.0, 0.0, 0.3822], ["C", 0.1667, 0.3333, 0.3822], ["C", 0.3333, 0.6667, 0.3822], ["C", 0.3333, 0.1667, 0.3822], ["C", 0.5, 0.5, 0.3822], ["C", 0.6667, 0.8333, 0.3822], ["C", 0.5, 1.0, 0.3822], ["C", 0.6667, 0.3333, 0.3822], ["C", 0.8333, 0.6667, 0.3822], ["C", 0.8333, 0.1667, 0.3822], ["Si", 1.0, 0.5, 0.3446], ["Si", 0.1667, 0.8333, 0.3446], ["Si", 0.0, 0.0, 0.3446], ["Si", 0.1667, 0.3333, 0.3446], ["Si", 0.3333, 0.6667, 0.3446], ["Si", 0.3333, 0.1667, 0.3446], ["Si", 0.5, 0.5, 0.3446], ["Si", 0.6667, 0.8333, 0.3446], ["Si", 0.5, 1.0, 0.3446], ["Si", 0.6667, 0.3333, 0.3446], ["Si", 0.8333, 0.6667, 0.3446], ["Si", 0.8333, 0.1667, 0.3446], ["C", 0.1667, 0.6667, 0.332], ["C", 0.3333, 0.0, 0.332], ["C", 0.1667, 0.1667, 0.332], ["C", 0.3333, 0.5, 0.332], ["C", 0.5, 0.8333, 0.332], ["C", 0.5, 0.3333, 0.332], ["C", 0.6667, 0.6667, 0.332], ["C", 0.8333, 0.0, 0.332], ["C", 0.6667, 0.1667, 0.332], ["C", 0.8333, 0.5, 0.332], ["C", 0.0, 0.8333, 0.332], ["C", 0.0, 0.3333, 0.332], ["H", 0.1667, 0.6667, 0.3107], ["H", 0.3333, 0.0, 0.3107], ["H", 0.1667, 0.1667, 0.3107], ["H", 0.3333, 0.5, 0.3107], ["H", 0.5, 0.8333, 0.3107], ["H", 0.5, 0.3333, 0.3107], ["H", 0.6667, 0.6667, 0.3107], ["H", 0.8333, 0.0, 0.3107], ["H", 0.6667, 0.1667, 0.3107], ["H", 0.8333, 0.5, 0.3107], ["H", 0.0, 0.8333, 0.3107], ["H", 0.0, 0.3333, 0.3107], ["Si", 0.002, 0.5048, 0.0005], ["Si", 0.1697, 0.8313, 0.999], ["Si", 0.0015, 0.0024, 0.9987], ["Si", 0.1618, 0.335, 0.0016], ["Si", 0.333, 0.6706, 0.0], ["Si", 0.3275, 0.1652, 0.0001], ["Si", 0.4998, 0.5002, 0.0082], ["Si", 0.6631, 0.8271, 0.999], ["Si", 0.5006, 0.9973, 0.9979], ["Si", 0.6699, 0.3384, 0.9989], ["Si", 0.8383, 0.6666, 0.9985], ["Si", 0.8333, 0.1715, 0.9988], ["C", 0.169, 0.6687, 0.0135], ["C", 0.3348, 0.0016, 0.0114], ["C", 0.1649, 0.1687, 0.0129], ["C", 0.3322, 0.5016, 0.0125], ["C", 0.5011, 0.8336, 0.0124], ["C", 0.4978, 0.3312, 0.0123], ["C", 0.6694, 0.6653, 0.0129], ["C", 0.832, 0.9994, 0.0108], ["C", 0.6647, 0.1676, 0.0113], ["C", 0.8333, 0.5014, 0.0128], ["C", 0.0025, 0.8353, 0.0112], ["C", 0.9987, 0.3352, 0.0132], ["Si", 0.1672, 0.6678, 0.0501], ["Si", 0.3335, 0.9998, 0.0493], ["Si", 0.1653, 0.166, 0.0501], ["Si", 0.3323, 0.5005, 0.051], ["Si", 0.5003, 0.8345, 0.0496], ["Si", 0.4999, 0.332, 0.0507], ["Si", 0.6683, 0.6671, 0.0507], ["Si", 0.8329, 0.0001, 0.049], ["Si", 0.6665, 0.1666, 0.0491], ["Si", 0.8337, 0.5002, 0.0497], ["Si", 0.0008, 0.8334, 0.0492], ["Si", 0.9989, 0.333, 0.0501], ["C", 0.1667, 0.5, 0.0625], ["C", 0.3333, 0.8333, 0.0625], ["C", 0.1667, 1.0, 0.0625], ["C", 0.3333, 0.3333, 0.0625], ["C", 0.5, 0.6667, 0.0625], ["C", 0.5, 0.1667, 0.0625], ["C", 0.6667, 0.5, 0.0625], ["C", 0.8333, 0.8333, 0.0625], ["C", 0.6667, 1.0, 0.0625], ["C", 0.8333, 0.3333, 0.0625], ["C", 0.0, 0.6667, 0.0625], ["C", 0.0, 0.1667, 0.0625], ["Si", 0.1667, 0.5, 0.1001], ["Si", 0.3333, 0.8333, 0.1001], ["Si", 0.1667, 1.0, 0.1001], ["Si", 0.3333, 0.3333, 0.1001], ["Si", 0.5, 0.6667, 0.1001], ["Si", 0.5, 0.1667, 0.1001], ["Si", 0.6667, 0.5, 0.1001], ["Si", 0.8333, 0.8333, 0.1001], ["Si", 0.6667, 1.0, 0.1001], ["Si", 0.8333, 0.3333, 0.1001], ["Si", 0.0, 0.6667, 0.1001], ["Si", 0.0, 0.1667, 0.1001], ["C", 0.1667, 0.6667, 0.1126], ["C", 0.3333, 0.0, 0.1126], ["C", 0.1667, 0.1667, 0.1126], ["C", 0.3333, 0.5, 0.1126], ["C", 0.5, 0.8333, 0.1126], ["C", 0.5, 0.3333, 0.1126], ["C", 0.6667, 0.6667, 0.1126], ["C", 0.8333, 0.0, 0.1126], ["C", 0.6667, 0.1667, 0.1126], ["C", 0.8333, 0.5, 0.1126], ["C", 0.0, 0.8333, 0.1126], ["C", 0.0, 0.3333, 0.1126], ["Si", 0.1667, 0.6667, 0.1502], ["Si", 0.3333, 0.0, 0.1502], ["Si", 0.1667, 0.1667, 0.1502], ["Si", 0.3333, 0.5, 0.1502], ["Si", 0.5, 0.8333, 0.1502], ["Si", 0.5, 0.3333, 0.1502], ["Si", 0.6667, 0.6667, 0.1502], ["Si", 0.8333, 0.0, 0.1502], ["Si", 0.6667, 0.1667, 0.1502], ["Si", 0.8333, 0.5, 0.1502], ["Si", 0.0, 0.8333, 0.1502], ["Si", 0.0, 0.3333, 0.1502], ["C", 1.0, 0.5, 0.1626], ["C", 0.1667, 0.8333, 0.1626], ["C", 0.0, 0.0, 0.1626], ["C", 0.1667, 0.3333, 0.1626], ["C", 0.3333, 0.6667, 0.1626], ["C", 0.3333, 0.1667, 0.1626], ["C", 0.5, 0.5, 0.1626], ["C", 0.6667, 0.8333, 0.1626], ["C", 0.5, 1.0, 0.1626], ["C", 0.6667, 0.3333, 0.1626], ["C", 0.8333, 0.6667, 0.1626], ["C", 0.8333, 0.1667, 0.1626], ["Si", 1.0, 0.5, 0.2002], ["Si", 0.1667, 0.8333, 0.2002], ["Si", 0.0, 0.0, 0.2002], ["Si", 0.1667, 0.3333, 0.2002], ["Si", 0.3333, 0.6667, 0.2002], ["Si", 0.3333, 0.1667, 0.2002], ["Si", 0.5, 0.5, 0.2002], ["Si", 0.6667, 0.8333, 0.2002], ["Si", 0.5, 1.0, 0.2002], ["Si", 0.6667, 0.3333, 0.2002], ["Si", 0.8333, 0.6667, 0.2002], ["Si", 0.8333, 0.1667, 0.2002], ["C", 0.1667, 0.6667, 0.2127], ["C", 0.3333, 0.0, 0.2127], ["C", 0.1667, 0.1667, 0.2127], ["C", 0.3333, 0.5, 0.2127], ["C", 0.5, 0.8333, 0.2127], ["C", 0.5, 0.3333, 0.2127], ["C", 0.6667, 0.6667, 0.2127], ["C", 0.8333, 0.0, 0.2127], ["C", 0.6667, 0.1667, 0.2127], ["C", 0.8333, 0.5, 0.2127], ["C", 0.0, 0.8333, 0.2127], ["C", 0.0, 0.3333, 0.2127], ["H", 0.1667, 0.6667, 0.234], ["H", 0.3333, 0.0, 0.234], ["H", 0.1667, 0.1667, 0.234], ["H", 0.3333, 0.5, 0.234], ["H", 0.5, 0.8333, 0.234], ["H", 0.5, 0.3333, 0.234], ["H", 0.6667, 0.6667, 0.234], ["H", 0.8333, 0.0, 0.234], ["H", 0.6667, 0.1667, 0.234], ["H", 0.8333, 0.5, 0.234], ["H", 0.0, 0.8333, 0.234], ["H", 0.0, 0.3333, 0.234], ["Ba", 0.8892, 0.1041, 0.6676], ["Nb", 0.1745, 0.1448, 0.6048], ["O", 0.5634, 0.7826, 0.7245], ["O", 0.0056, 0.1644, 0.6204], ["O", 0.5067, 0.5051, 0.5786], ["Nb", 0.7321, 0.6586, 0.6716], ["Ba", 0.1656, 0.1347, 0.7524], ["Nb", 0.5528, 0.0711, 0.6685], ["O", 0.7748, 0.802, 0.7633], ["O", 0.1838, 0.8274, 0.9668], ["Ba", 0.9006, 0.2976, 0.7329], ["O", 0.3983, 0.9424, 0.6898], ["O", 0.4602, 0.778, 0.9176], ["O", 0.697, 0.0399, 0.7632], ["Nb", 0.6132, 0.3399, 0.7901], ["O", 0.991, 0.4713, 0.5778], ["O", 0.0977, 0.4681, 0.8167], ["Ba", 0.3134, 0.3596, 0.6764], ["O", 0.0146, 0.0143, 0.5772], ["O", 0.7111, 0.3622, 0.7581], ["O", 0.7562, 0.9453, 0.8375], ["Ba", 0.9008, 0.3906, 0.9329], ["O", 0.0437, 0.148, 0.919], ["Ba", 0.5943, 0.3947, 0.6133], ["O", 0.009, 0.5202, 0.9693], ["O", 0.1541, 0.3233, 0.5792], ["O", 0.3385, 0.3438, 0.9239], ["O", 0.6535, 0.8505, 0.5776], ["O", 0.1269, 0.9883, 0.6266], ["Ba", 0.5742, 0.0339, 0.5966], ["O", 0.6594, 0.3519, 0.967], ["Ba", 0.532, 0.5157, 0.7426], ["O", 0.023, 0.0235, 0.9661], ["Ba", 0.4934, 0.1684, 0.9347], ["O", 0.7226, 0.5844, 0.7052], ["O", 0.6783, 0.273, 0.8183], ["O", 0.1008, 0.4704, 0.6266], ["Nb", 0.1789, 0.2186, 0.9451], ["O", 0.8366, 0.1697, 0.5763], ["Ba", 0.3085, 0.5492, 0.8928], ["O", 0.6273, 0.5153, 0.7966], ["O", 0.8573, 0.857, 0.6696], ["Nb", 0.657, 0.8859, 0.8704], ["O", 0.0557, 0.683, 0.6941], ["Ba", 0.9506, 0.6967, 0.7412], ["O", 0.1847, 0.9285, 0.7348], ["Ba", 0.8555, 0.1814, 0.8129], ["O", 0.6528, 0.7933, 0.9677], ["O", 0.2921, 0.926, 0.9195], ["O", 0.3317, 0.6982, 0.5777], ["O", 0.8373, 0.1865, 0.967], ["Ba", 0.2691, 0.6774, 0.714], ["Ba", 0.0206, 0.8327, 0.9316], ["Ba", 0.3735, 0.5678, 0.6114], ["O", 0.316, 0.176, 0.9673], ["O", 0.3312, 0.6691, 0.9679], ["O", 0.3631, 0.2718, 0.7196], ["O", 0.4239, 0.2156, 0.7802], ["Nb", 0.7301, 0.9157, 0.742], ["Ba", 0.5815, 0.7189, 0.8088], ["O", 0.646, 0.2882, 0.5763], ["O", 0.1938, 0.8658, 0.576], ["O", 0.3565, 0.5579, 0.7769], ["O", 0.6572, 0.053, 0.8823], ["Ba", 0.4658, 0.1008, 0.7353], ["O", 0.7495, 0.8276, 0.8933], ["Ba", 0.1488, 0.9327, 0.6818], ["Ba", 0.9359, 0.4561, 0.6671], ["O", 0.4906, 0.7232, 0.8566], ["Ba", 0.6138, 0.5557, 0.9389], ["O", 0.4911, 0.1781, 0.6507], ["O", 0.612, 0.9724, 0.6462], ["O", 0.1636, 0.6268, 0.9193], ["O", 0.3217, 0.1693, 0.5782], ["Ba", 0.7401, 0.984, 0.9358], ["Ba", 0.589, 0.2437, 0.8685], ["O", 0.6822, 0.3961, 0.9042], ["O", 0.306, 0.2979, 0.6261], ["Ba", 0.0687, 0.6963, 0.6081], ["Nb", 0.3127, 0.7824, 0.9384], ["O", 0.5475, 0.5981, 0.6587], ["O", 0.4954, 0.9806, 0.9653], ["O", 0.052, 0.2839, 0.7734], ["O", 0.8135, 0.2681, 0.6256], ["O", 0.8373, 0.671, 0.9663], ["O", 0.8088, 0.5916, 0.6457], ["Nb", 0.1585, 0.4801, 0.7828], ["Nb", 0.9717, 0.315, 0.604], ["O", 0.8447, 0.6677, 0.5792], ["O", 0.1101, 0.3981, 0.696], ["O", 0.7102, 0.1865, 0.6913], ["O", 0.0883, 0.5601, 0.7577], ["O", 0.8931, 0.0412, 0.7217], ["Ba", 0.8246, 0.8467, 0.6095], ["O", 0.1615, 0.3443, 0.9684]]}, "definitions": "The barrier for holes is the channel's valence edge less the insulator's, and that for electrons is the insulator's conduction edge less the channel's. By our own rule, the glass's valence edge passes over one filled level for every 20 anions, which in oxides usually puts it 0.2 to 0.7 eV under the highest, and with nitrogen can put it further. Its conduction edge passes over up to as many empty levels that are spread over fewer than ten atoms.", "run_times": ["r²SCAN and HSE06 on the channel's crystal (8 atoms): 8 s on 16 vCPUs (Intel Xeon).", "melt, quench and vibrations of the glass with PET-MAD, 6 runs (98 atoms): 2,192 to 2,291 s each on 4 vCPUs (AMD EPYC).", "r²SCAN relaxation of the glass in the DFT code, 6 runs (98 atoms): 448 to 1,599 s each on 16 vCPUs (AMD EPYC, Intel Xeon).", "levels of the glass in the DFT code, once with HSE06 and twice with dielectric-dependent PBE0, 6 runs (98 atoms): 342 to 1,246 s each on 16 vCPUs (AMD EPYC, Intel Xeon).", "melt and quench of the insulator on the channel with PET-MAD, 10 runs (263 atoms): 698 to 8,855 s each on 16 vCPUs (AMD EPYC, Intel Xeon).", "r²SCAN relaxation of the stack in the DFT code, 10 runs (359 atoms): 239 to 1,002 s each on 16 vCPUs (AMD EPYC, Intel Xeon)."]}